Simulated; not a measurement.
{"formula": "YRhTeO6", "space_group": "P-31c", "property": "relaxed structure and formation energy", "method": {"name": "r²SCAN", "program": "dft", "known_error": "On oxides and halides in our tests, it missed measured formation enthalpies by 0.07 eV per atom and volumes by 1% on average. Its competing phases and elements may have used any of our builds. Put on one zero, their energies agreed within 0.13 meV per atom in nine of ten, but about one magnetic run in fifty ended in another state."}, "notes": ["A learned potential took the relaxation's first steps, and DFT finished it. No distortion of lower symmetry was looked for, except any that an order of spins or orbitals brings, so the crystal may be unstable against one.", "The values with spin–orbit coupling rest on a further run, with no atom moved. All the others leave it out.", "The hull is built from a list of measured and predicted phases of these elements, in the same method. Most of those were relaxed by a learned potential and then loosely by DFT, which in a few left the potential's cell as it was.", "In our tests the cohesive energies of 22 transition metals missed by 0.4 eV per atom on average, and a compound carries its elements' errors in proportion.", "Our list of phases has no other structure of this formula, so none was compared.", "In our tests on compounds of Rh, Ir, Pd, Pt or Au with oxygen or a halogen, the gap in r²SCAN was typically 30 to 50% narrower than HSE06's, which may itself be too wide."], "values": {"formation_energy_eV_per_atom": -1.919, "energy_above_hull_meV_per_atom": 0, "cohesive_energy_eV_per_atom": 5.13, "band_gap_eV": 2.6, "gap_is_direct": false, "least_direct_gap_eV": 2.62, "density_g_per_cm3": 6.11, "volume_Å3_per_atom": 12.54, "magnetic_order": "none", "formation_energy_with_spin_orbit_eV_per_atom": -1.912, "band_gap_with_spin_orbit_eV": 2.58, "least_direct_gap_with_spin_orbit_eV": 2.59, "dimensions_of_bonding": 3, "is_polar": false, "nearest_neighbours_Å": {"Te–O": 1.94, "Rh–O": 2.03, "Y–O": 2.29}, "neighbours": {"Y": "6 O at 2.29 Å [YO₆ octahedron]", "Rh": "6 O at 2.03 Å [RhO₆ octahedron, angles 80 to 95°]", "Te": "6 O at 1.94 Å [TeO₆ octahedron, angles 85 to 92°]", "O": "1 Te at 1.94 Å, 1 Rh at 2.03 Å (Te–O–Rh 98°) and 1 Y at 2.29 Å"}, "shortest_distances_of_other_pairs_Å": {"Y–Rh": 3.85}, "lowest_mixture_of_other_formulas": [{"formula": "Y2TeO6", "space_group": "P2_12_12_1", "share_of_atoms": 0.438, "formation_energy_eV_per_atom": -2.789, "structure_is_from": "the Materials Project"}, {"formula": "RhO2", "space_group": "P4_2/mnm", "share_of_atoms": 0.333, "formation_energy_eV_per_atom": -0.956, "structure_is_from": "the Materials Project"}, {"formula": "Y2Te5O13", "space_group": "P-1", "share_of_atoms": 0.139, "formation_energy_eV_per_atom": -1.857, "structure_is_from": "the Materials Project"}, {"formula": "Te4O9", "space_group": "R-3", "share_of_atoms": 0.09, "formation_energy_eV_per_atom": -1.032, "structure_is_from": "the Materials Project"}], "energy_above_that_mixture_meV_per_atom": -29}, "structure": {"cell": {"a": 5.188, "c": 9.68}, "sites": [["Y", "2b", 0, 0, 0], ["Rh", "2c", "1/3", "2/3", 0.25], ["Te", "2d", "2/3", "1/3", 0.25], ["O", "12i", 0.0137, 0.3637, 0.6392]], "relaxed_in": "r²SCAN", "before_relaxation": {"source": "a guess, made by putting other elements into another crystal's structure, and relaxing or resizing it with learned potentials", "space_group": "P-31c", "cell": {"a": 5.196, "c": 9.694}, "sites": [["Y", "2b", 0, 0, 0], ["Rh", "2c", "1/3", "2/3", 0.25], ["Te", "2d", "2/3", "1/3", 0.25], ["O", "12i", 0.0132, 0.3627, 0.6386]]}}, "notes_on_the_results": {"notes": ["Through its 6 O, Y shares corners with 6 Rh and 6 Te. Through its 6 O, Rh shares edges with 3 Te, and corners with 6 Y. Through its 6 O, Te shares edges with 3 Rh, and corners with 6 Y.", "The formation energy is relative to hcp Y (ferromagnetic in r²SCAN, unlike the real metal; the moments lower that metal by about 40 meV per Y atom), fcc Rh, trigonal Te and O₂ molecules.", "The relaxed crystal is itself among the listed phases, one built by analogy with a form of LaRhTeO₆.", "No moments survive from a start with parallel spins.", "The band gap is indirect, from a point near k = (0.5, 0, 0.3) to a point near k = (0.58, −0.21, 0.4). At their nearest, the two edges' k-points lie 0.26 Å⁻¹ apart. The least direct gap lies at a point near k = (0.53, −0.22, 0.44). Here k is in the reciprocal axes of the conventional cell."]}, "run_times": {"relaxation_and_ground_state": ["The learned potential PET-MAD, first guess at the structure, which DFT may not use (18 atoms): 11 s on 4 vCPUs (AMD EPYC).", "r²SCAN single point, 3 runs (18 atoms): from 7 s (32 k-points) to 17 s (196 k-points) on 4 vCPUs (AMD EPYC), summing to 35 s.", "r²SCAN relaxation (18 atoms, 48 k-points, 6 steps): 15 s on 4 vCPUs (AMD EPYC).", "r²SCAN single point with band energies (18 atoms, 48 k-points, bands at 52 k-points): 7 s on 16 vCPUs (AMD EPYC).", "r²SCAN single point with band energies, 2 runs (18 atoms, 48 k-points): 12 s (bands at 21 k-points) and 14 s (bands at 37 k-points) on 4 vCPUs (AMD EPYC).", "r²SCAN+SOC single point with band energies (18 atoms, 32 k-points, bands at 13 k-points): 14 s on 16 vCPUs (AMD EPYC).", "Together these used 11 vCPU-minutes."]}}